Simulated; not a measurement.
{"title": "First ligand exchange, on amorphous HfO₂ with 6.7 OH per nm²: Hf(NMe₂)₄ binds at O–H and loses NMe₂ as HNMe₂", "sort": "first ligand exchange", "process": "Steps of this sort occur in a precursor's half-cycle of atomic layer deposition. These molecules and this surface are one of many combinations that were calculated for comparison, and need not be a working process.", "equation": "O–H* + Hf(NMe₂)₄ → O–Hf(NMe₂)₃* + HNMe₂", "notation": "A star marks what is bound to the surface. NMe₂ is dimethylamido.", "surface": "amorphous HfO₂ with 6.7 OH per nm²", "molecules": ["Hf(NMe₂)₄, tetrakis(dimethylamido)hafnium (TDMAH)", "HNMe₂, dimethylamine"], "series": [{"series": "on several surfaces: Hf(NMe₂)₄ binds at X–H and loses NMe₂ as HNMe₂", "what_changes": "the surface", "here": "amorphous HfO₂ with 6.7 OH per nm²"}, {"series": "on amorphous HfO₂ with 6.7 OH per nm²: M(NMe₂)₄ binds at O–H and loses NMe₂ as HNMe₂", "what_changes": "the central atom M", "here": "Hf"}, {"series": "on amorphous HfO₂ with 6.7 OH per nm²: HfL₄ binds at O–H and loses L as HL", "what_changes": "the ligand L", "here": "NMe₂"}], "method": {"slab": "The slab was cut from a glass that the learned potential PET-MAD-S 1.6 quenched from the melt, and that r²SCAN+rVV10 relaxed to zero stress. Its lower part is held, and carries three split water molecules. That potential placed the water, and annealed the slab, and r²SCAN+rVV10 then chose among several forms. This is one patch of 1.2 nm² of one glass, whose sites differ from each other and from other patches'. For this record DFT relaxed all but the 49 held atoms of the slab's 105 (Hf₂₈H₁₄O₆₃), in a periodic cell of 11.05 by 10.82 Å at 92° (1.19 nm²) that is 35 Å high.", "dft": "Plane-wave PAW DFT in our DFT code, with a cutoff of 540 eV (around which the plane waves fade out), the Γ point alone, Gaussian smearing of 0.01 eV and a dipole correction. Each gas is one molecule in a box, at the same cutoff. Structures were converged on r²SCAN+rVV10's own forces, to 0.03 eV/Å unless a doubt says otherwise, by our optimiser, in which a learned potential only chooses the next point. Each energy is then a single point with a search for lower electronic states, magnetic ones included. The values in HSE06-D3(BJ), rev-vdW-DF2, RPBE and ωB97M-V are such single points on r²SCAN+rVV10's structures, and not those methods' own minima or saddles. RPBE has no dispersion term, so can put a state that dispersion binds, as it does a large adsorbed molecule, far too high.", "search": "Paths were searched with the potential PET-MAD (PET-MAD-S 1.6, learned from r²SCAN without spin), with D3(BJ) added. From 32 choices of reacting atoms it relaxed 224 poses with the bonds half made, tried to climb from 32 of them to saddles, and drove the bonds from 20 other starts, and found 43 paths, repeats included. The choices were of these sorts: at an OH bonded to one Hf, with that group's own hydrogen; at an OH bonded to two Hf, with that group's own hydrogen; at an OH bonded to one Hf, with the proton of a neighbour, an OH bonded to one Hf; at an OH bonded to one Hf, with the proton of a neighbour, an OH bonded to two Hf; at an OH bonded to two Hf, with the proton of a neighbour, an OH bonded to two Hf; at an OH bonded to two Hf, with that group's own hydrogen, from a start that also touches an OH bonded to one Hf; at an OH bonded to one Hf, with that group's own hydrogen, from a start that also touches an OH bonded to two Hf; at an OH bonded to two Hf, with that group's own hydrogen, from a start that also touches an O atom bonded to three Hf. A second learned potential made 192 further searches for saddles and relaxed 200 poses of the adsorbed gas. 5 of the lowest paths were then tried in DFT. The record gives one that runs downhill from the gas if there is one, and otherwise the lowest, preferring those without side reactions. Each saddle has a negative curvature in DFT, and was followed down on both sides. A lower path, or another reaction altogether, may exist. Any barrier between the gas and the path's start wasn't searched for in DFT.", "zero_point_terms": "They are harmonic, from the vibrations of 19 atoms at and around the reacting bonds, with all the others held. Each is for r²SCAN+rVV10's own states, and needn't suit a method whose value is between others. None is given for a value whose free molecule isn't wholly among those atoms.", "warnings": "The optimiser's points go through the program's interface for dynamics, which can warn of a trajectory's energy whenever the search jumps to an unrelated structure. A real change of electronic state at a given structure shows against its single point, and is then listed as a doubt."}, "known_errors": ["This sort of step missed our check against measurements. Against 4 measured apparent activation energies, of silanes with silica's OH and of water with Al–CH₃, with zero-point terms added, r²SCAN+rVV10 was off by 0.27 eV on average (31% of their mean size), and too low in 2. On the same structures the error was 0.26 eV (30%) in HSE06-D3(BJ), 0.28 eV (33%) in rev-vdW-DF2, 0.48 eV (56%) in RPBE. Of 5 differences over 0.3 eV between those cases, r²SCAN+rVV10 had the right sign in 3, and was off by 0.45 eV (55%) on average. One reference was measured in supercritical CO₂, and one is our slope through two measured rates. No barrier of a metal precursor, or on a nitride, was checked. As a rough test of energies, one molecule's ligand exchanges in r²SCAN+rVV10 released this share of a whole cycle's measured heat, which includes the film's condensation: 72% for Al₂O₃.", "In 97 random steps of this kind, searched with one potential, a second search with twice the tries found a path more than 0.1 eV lower, or one with no barrier, in 16, where barriers averaged 0.9 eV. Three slower ones hadn't ended, and neither search can find a mechanism that wasn't among its routes.", "On our structures, mostly of non-metals, VASP's single points repeated 133 of r²SCAN+rVV10's barriers to 0.008 eV on average (1% of their mean size), and 159 reaction energies to 0.012 eV (1%). A finer k-mesh moved such values by under 0.01 eV on average (under 1%), and by 0.17 eV at most.", "Energies are electronic ones, extrapolated to no smearing, with no zero-point, thermal or entropy terms and no spin–orbit coupling. They hold for this slab and coverage, and the slab's size wasn't varied for this case."], "doubts": ["Some of these results are doubtful; see the notes after them."], "reacting_bonds": {"site_and_mechanism": "at an OH bonded to two Hf, with that group's own hydrogen, from a start that also touches an OH bonded to one Hf", "bonds_to_form": ["H95–N108", "Hf106–O94"], "bonds_to_break": ["O94–H95"], "pairs_that_the_search_drew_together": ["Hf106–O103"], "bonds_free_to_break_or_stay": ["Hf106–N108"]}, "outcome": "One saddle was found on the path. The path's largest rise is from the path's end to the products apart.", "values": [{"quantity": "barrier", "definition": "The energy of the saddle less that of the path's start.", "eV": {"r²SCAN+rVV10": 0.14, "HSE06-D3(BJ)": 0.18, "rev-vdW-DF2": 0.14, "RPBE": 0.27, "ωB97M-V": 0.25}, "agreement": "The slab's 4 methods with dispersion span 0.11 eV, or 79% of r²SCAN+rVV10's value.", "zero_point_term_to_add_eV": {"r²SCAN+rVV10": -0.09}}, {"quantity": "saddle's energy from the gas", "definition": "The energy of the saddle less that of the reactants apart. It's negative where the saddle lies below the gas's level.", "eV": {"r²SCAN+rVV10": -2.05, "HSE06-D3(BJ)": -2.0, "rev-vdW-DF2": -1.7, "RPBE": 0.2, "ωB97M-V": -1.99}, "agreement": "The slab's 4 methods with dispersion agree on the sign, and span 0.35 eV, or 17% of r²SCAN+rVV10's value. RPBE, without dispersion, has the opposite sign to r²SCAN+rVV10."}, {"quantity": "reverse barrier", "definition": "The energy of the saddle less that of the path's end.", "eV": {"r²SCAN+rVV10": 1.3, "HSE06-D3(BJ)": 1.35, "rev-vdW-DF2": 1.18, "RPBE": 0.84, "ωB97M-V": 1.53}, "agreement": "The slab's 4 methods with dispersion span 0.35 eV, or 27% of r²SCAN+rVV10's value.", "zero_point_term_to_add_eV": {"r²SCAN+rVV10": -0.18}}, {"quantity": "largest rise", "definition": "Each method's own largest rise from one state to a later one, between the reactants and the products, among the states that it calculated. In r²SCAN+rVV10 it's from the path's end to the products apart.", "eV": {"r²SCAN+rVV10": 1.25, "HSE06-D3(BJ)": 1.18, "rev-vdW-DF2": 1.1, "RPBE": 0.27, "ωB97M-V": 1.34}, "agreement": "The slab's 4 methods with dispersion span 0.24 eV, or 19% of r²SCAN+rVV10's value.", "zero_point_term_to_add_eV": {"r²SCAN+rVV10": -0.1}}, {"quantity": "adsorption energy", "definition": "The energy of the path's start less that of the reactants apart. It's negative where the gas binds. The value includes a change of the surface's own, in which O51–Hf55 parted. Only places near the reacting sites were searched.", "eV": {"r²SCAN+rVV10": -2.19, "HSE06-D3(BJ)": -2.18, "rev-vdW-DF2": -1.83, "RPBE": -0.07, "ωB97M-V": -2.24}, "agreement": "The slab's 4 methods with dispersion agree on the sign, and span 0.41 eV, or 19% of r²SCAN+rVV10's value. RPBE, without dispersion, has the same sign as r²SCAN+rVV10."}, {"quantity": "reaction energy", "definition": "The energy of the products apart less that of the reactants apart. It's negative where the step releases energy. The surface after was relaxed from this path's end, and may not be in its lowest form.", "eV": {"r²SCAN+rVV10": -2.09, "HSE06-D3(BJ)": -2.17, "rev-vdW-DF2": -1.78, "RPBE": -0.58, "ωB97M-V": -2.19}, "agreement": "The slab's 4 methods with dispersion agree on the sign, and span 0.41 eV, or 20% of r²SCAN+rVV10's value. RPBE, without dispersion, has the same sign as r²SCAN+rVV10."}, {"quantity": "reaction energy to the lowest product found", "definition": "The same equation's energy, to the lowest product of a separate search over sites and conformers, which a learned potential proposed and DFT relaxed. No path to that product was calculated. This case's series take this value. Its route or site, before it relaxed: at an OH bonded to one Hf, with that group's own hydrogen. In it O103 is bonded to Hf106 and Hf55; Hf106 is bonded to O103, N117, N135, O100 and N126. It's the lower of the two in r²SCAN+rVV10, but in RPBE the product of the plain reaction energy lies lower.", "eV": {"r²SCAN+rVV10": -2.44, "HSE06-D3(BJ)": -2.51, "rev-vdW-DF2": -2.04, "RPBE": -0.36, "ωB97M-V": -2.52}, "agreement": "The slab's 4 methods with dispersion agree on the sign, and span 0.48 eV, or 20% of r²SCAN+rVV10's value. RPBE, without dispersion, has the same sign as r²SCAN+rVV10."}, {"quantity": "reaction energy before anything leaves", "definition": "The energy of the path's end less that of the reactants apart.", "eV": {"r²SCAN+rVV10": -3.35, "HSE06-D3(BJ)": -3.34, "rev-vdW-DF2": -2.88, "RPBE": -0.64, "ωB97M-V": -3.52}, "agreement": "The slab's 4 methods with dispersion agree on the sign, and span 0.64 eV, or 19% of r²SCAN+rVV10's value. RPBE, without dispersion, has the same sign as r²SCAN+rVV10."}, {"quantity": "desorption energy of what leaves", "definition": "The energy of the products apart less that of the path's end. It includes the surface's relaxation afterwards, and no barrier to it was searched for.", "eV": {"r²SCAN+rVV10": 1.25, "HSE06-D3(BJ)": 1.18, "rev-vdW-DF2": 1.1, "RPBE": 0.06, "ωB97M-V": 1.34}, "agreement": "The slab's 4 methods with dispersion agree on the sign, and span 0.24 eV, or 19% of r²SCAN+rVV10's value. RPBE, without dispersion, has the same sign as r²SCAN+rVV10.", "zero_point_term_to_add_eV": {"r²SCAN+rVV10": -0.1}}], "rate_constants": {"about": "log₁₀ of rates in s⁻¹ over one saddle at one site, by harmonic transition-state theory. Each takes its method's energies, and r²SCAN+rVV10's quantum vibrations of the atoms that the zero-point terms cover, with those under 50 cm⁻¹ raised to that. The spread is that of the methods with dispersion. It isn't the whole error, since tunnelling, other paths, anharmonic motion and the other atoms' entropy are left out. None is given where a barrier is too low for the theory, or from a molecule that the method binds by under 3kT. They haven't been checked against measurements, and aren't rates of growth or etching.", "tables": [{"of": "From the path's start over the saddle. The molecule can desorb instead, so this doesn't rank gases by how readily they react. Another stretch of the step rises by more than this barrier, so the whole step can be slower.", "rates": [{"celsius": 100, "log10_per_second": {"r²SCAN+rVV10": 11.8, "HSE06-D3(BJ)": 11.2, "rev-vdW-DF2": 11.8, "RPBE": null, "ωB97M-V": 10.3}, "spread_in_decades": 1.5}, {"celsius": 200, "log10_per_second": {"r²SCAN+rVV10": 11.9, "HSE06-D3(BJ)": 11.5, "rev-vdW-DF2": 12.0, "RPBE": null, "ωB97M-V": 10.8}, "spread_in_decades": 1.2}, {"celsius": 300, "log10_per_second": {"r²SCAN+rVV10": 12.1, "HSE06-D3(BJ)": 11.7, "rev-vdW-DF2": 12.1, "RPBE": null, "ωB97M-V": 11.1}, "spread_in_decades": 1.0}, {"celsius": 400, "log10_per_second": {"r²SCAN+rVV10": 12.1, "HSE06-D3(BJ)": 11.9, "rev-vdW-DF2": 12.2, "RPBE": null, "ωB97M-V": 11.4}, "spread_in_decades": 0.8}]}, {"of": "Backwards from the path's end over the saddle. The molecule can desorb instead, so this doesn't rank gases by how readily they react.", "rates": [{"celsius": 100, "log10_per_second": {"r²SCAN+rVV10": -2.2, "HSE06-D3(BJ)": -2.9, "rev-vdW-DF2": -0.6, "RPBE": null, "ωB97M-V": -5.4}, "spread_in_decades": 4.8}, {"celsius": 200, "log10_per_second": {"r²SCAN+rVV10": 1.0, "HSE06-D3(BJ)": 0.5, "rev-vdW-DF2": 2.3, "RPBE": null, "ωB97M-V": -1.5}, "spread_in_decades": 3.8}, {"celsius": 300, "log10_per_second": {"r²SCAN+rVV10": 3.2, "HSE06-D3(BJ)": 2.8, "rev-vdW-DF2": 4.2, "RPBE": null, "ωB97M-V": 1.1}, "spread_in_decades": 3.1}, {"celsius": 400, "log10_per_second": {"r²SCAN+rVV10": 4.7, "HSE06-D3(BJ)": 4.3, "rev-vdW-DF2": 5.6, "RPBE": null, "ωB97M-V": 2.9}, "spread_in_decades": 2.7}]}]}, "notes": ["The first path began above the adsorbed complex, and had its top at -1.81 eV from the reactants apart in r²SCAN+rVV10. So the potential also drove the step's bonds from that complex, and DFT tried the lowest of those paths. This record gives the second path. The first's last energy is -2.08 eV."], "states": {"about": "All of these are r²SCAN+rVV10's, unless a key names another method. An atom's number is its place in the cell, and a bonded neighbour is any atom within about 1.3 times the sum of the covalent radii, which at a saddle can be a mere contact. Energies count from the surface before the step, with any arriving gas far away. An imaginary wavenumber is from DFT's curvature along a direction that the optimiser's model gave, so its size is a lower limit. Stiff vibrations are the harmonic ones above 1300 cm⁻¹, of the atoms around the reacting bonds alone. A slab's gap and edges are those of the whole thin slab at its k-points, surface states and underside included, so they aren't the material's own. Where a molecule has no bound empty level, its LUMO is a state of its box. The dipole is the whole cell's, and is positive where its positive end is on top.", "in_order": [{"state": "the surface before the step", "is": "a minimum", "lengths_Å": {"O94–H95": 0.96}, "stiff_vibrations_per_cm": [3848, 3871], "bonded_neighbours_Å": {"O94": "H95 0.96, Hf84 2.10, Hf55 2.20", "H95": "O94 0.96", "O103": "H104 0.96, Hf55 2.03"}, "bader_charges_e": {"O94": -1.3, "H95": 0.61, "O103": -1.26}, "gap_eV": {"r²SCAN+rVV10": 4.29, "HSE06-D3(BJ)": 5.31}, "band_edges_from_the_vacuum_eV": {"r²SCAN+rVV10": {"highest_filled": -5.69, "lowest_empty": -1.4}, "HSE06-D3(BJ)": {"highest_filled": -6.39, "lowest_empty": -1.07}}, "dipole_e_Å": 0.45}, {"state": "the arriving gas", "is": "a molecule of HfC₈H₂₄N₄", "lengths_Å": {"Hf106–N108": 2.03}, "bonded_neighbours_Å": {"Hf106": "N108 2.03, N126 2.03, N135 2.04, N117 2.04", "N108": "C109 1.44, C107 1.45, Hf106 2.03"}, "bader_charges_e": {"Hf106": 2.4, "N108": -1.27}, "homo_lumo_gap_eV": {"r²SCAN+rVV10": 4.44, "HSE06-D3(BJ)": 4.79}}, {"state": "the path's start", "is": "a minimum", "energy_eV": -2.19, "lengths_Å": {"H95–N108": 1.87, "Hf106–O94": 3.32, "O94–H95": 0.99, "Hf106–O103": 2.13, "Hf106–N108": 2.06}, "bonded_neighbours_Å": {"O94": "H95 0.99, Hf84 2.10, Hf55 2.17", "H95": "O94 0.99", "O103": "H104 1.00, Hf55 2.08, Hf106 2.13", "Hf106": "N126 2.05, N108 2.06, N117 2.07, N135 2.26, O103 2.13", "N108": "C107 1.45, C109 1.46, Hf106 2.06"}, "bader_charges_e": {"O94": -1.34, "H95": 0.61, "O103": -1.34, "Hf106": 2.49, "N108": -1.27, "sum over the atoms from the gas": 0.07}, "gap_eV": {"r²SCAN+rVV10": 3.17, "HSE06-D3(BJ)": 3.95}, "dipole_e_Å": 0.56, "other_bonds_since_the_reactants": "Hf24–O51, Hf55–N135 and Hf74–O97 formed, and O51–Hf55 parted"}, {"state": "the saddle", "is": "a saddle", "energy_eV": -2.05, "lengths_Å": {"H95–N108": 1.3, "Hf106–O94": 3.22, "O94–H95": 1.21, "Hf106–O103": 2.11, "Hf106–N108": 2.14}, "angles_deg": {"O94–H95–N108": 170, "Hf106–N108–H95": 92, "H95–O94–Hf106": 46, "N108–Hf106–O94": 51}, "imaginary_wavenumber_per_cm": 755, "bonded_neighbours_Å": {"O94": "H95 1.21, Hf84 2.05, Hf55 2.11", "H95": "O94 1.21, N108 1.30", "O103": "H104 1.00, Hf55 2.10, Hf106 2.11", "Hf106": "N126 2.04, N117 2.08, N108 2.14, N135 2.21, O103 2.11", "N108": "H95 1.30, C107 1.46, C109 1.47, Hf106 2.14"}, "bader_charges_e": {"O94": -1.33, "H95": 0.56, "O103": -1.34, "Hf106": 2.5, "N108": -1.25}, "gap_eV": {"r²SCAN+rVV10": 3.68, "HSE06-D3(BJ)": 4.37}, "dipole_e_Å": 0.85, "other_bonds_since_the_reactants": "Hf24–O51, Hf55–N135 and Hf74–O97 formed, and O51–Hf55 parted"}, {"state": "the path's end", "is": "a minimum", "energy_eV": -3.35, "lengths_Å": {"H95–N108": 1.02, "Hf106–O94": 2.14, "O94–H95": 2.93, "Hf106–O103": 2.18, "Hf106–N108": 2.37}, "bonded_neighbours_Å": {"O94": "Hf84 2.03, Hf106 2.14, Hf55 2.17", "H95": "N108 1.02", "O103": "H104 0.99, Hf55 2.12, Hf106 2.18", "Hf106": "N117 2.06, N126 2.08, N135 2.24, N108 2.37, O94 2.14, O103 2.18", "N108": "H95 1.02, C109 1.48, C107 1.48, Hf106 2.37"}, "bader_charges_e": {"O94": -1.36, "H95": 0.42, "O103": -1.34, "Hf106": 2.58, "N108": -1.13}, "gap_eV": {"r²SCAN+rVV10": 3.58, "HSE06-D3(BJ)": 4.38}, "dipole_e_Å": 0.7, "other_bonds_since_the_reactants": "Hf24–O51, Hf55–N135 and Hf74–O97 formed, and O51–Hf55 parted"}, {"state": "the surface after the step", "is": "a minimum", "lengths_Å": {"Hf106–O94": 1.96, "Hf106–O103": 2.17}, "stiff_vibrations_per_cm": [3009], "bonded_neighbours_Å": {"O94": "Hf106 1.96, Hf84 2.05, Hf55 2.30", "O103": "H104 1.00, Hf55 2.10, Hf106 2.17", "Hf106": "O94 1.96, O103 2.17, N117 2.06, N126 2.07, N135 2.23"}, "bader_charges_e": {"O94": -1.33, "O103": -1.34, "Hf106": 2.54}, "gap_eV": {"r²SCAN+rVV10": 3.38, "HSE06-D3(BJ)": 4.18}, "band_edges_from_the_vacuum_eV": {"r²SCAN+rVV10": {"highest_filled": -4.67, "lowest_empty": -1.29}, "HSE06-D3(BJ)": {"highest_filled": -5.27, "lowest_empty": -1.09}}, "dipole_e_Å": 0.63, "other_bonds_since_the_reactants": "Hf24–O51, Hf55–N135 and Hf74–O97 formed, and O51–Hf55 parted"}, {"state": "the leaving gas", "is": "a molecule of C₂H₇N", "lengths_Å": {"H95–N108": 1.01}, "bonded_neighbours_Å": {"H95": "N108 1.01", "N108": "H95 1.01, C107 1.45, C109 1.45"}, "bader_charges_e": {"H95": 0.34, "N108": -1.03}, "homo_lumo_gap_eV": {"r²SCAN+rVV10": 5.15, "HSE06-D3(BJ)": 5.6}}]}, "structures": {"about": "Positions in Å of the reacting groups and the atoms that hold them, with the vacuum along +z. The slab is periodic in its plane, so two bonded atoms may be printed a cell apart. The minima and saddles are r²SCAN+rVV10's.", "the path's start": "Hf55 4.17 4.95 17.10; Hf84 1.93 6.81 15.40; O94 2.94 6.73 17.24; H95 3.09 7.37 17.99; O103 5.38 5.94 18.47; H104 6.12 6.51 18.11; Hf106 4.31 6.44 20.25; C107 1.98 8.56 19.73; N108 3.38 8.18 19.65; C109 4.24 9.35 19.48; H110 1.34 7.68 19.83; H111 1.66 9.09 18.83; H112 1.79 9.21 20.60; H113 4.00 9.88 18.56; H114 5.29 9.04 19.43; H115 4.14 10.04 20.33; C116 2.21 6.23 22.58; N117 3.55 5.95 22.12; C118 4.29 5.23 23.13; H119 1.63 6.78 21.84; H120 2.22 6.84 23.50; H121 1.65 5.31 22.83; H122 4.34 5.80 24.07; H123 3.83 4.26 23.38; H124 5.31 5.04 22.80; C125 7.50 6.38 20.61; N126 6.19 6.86 20.96; C127 6.25 7.80 22.07; H128 8.17 7.20 20.31; H129 7.45 5.67 19.79; H130 7.99 5.88 21.46; H131 5.25 8.15 22.33; H132 6.69 7.34 22.97; H133 6.86 8.68 21.81; C134 3.94 3.51 19.95; N135 3.34 4.65 19.26; C136 1.89 4.61 19.43; H137 3.60 3.46 20.99; H138 3.70 2.55 19.47; H139 5.03 3.59 19.95; H140 1.41 5.40 18.85; H141 1.60 4.70 20.48; H142 1.45 3.65 19.08", "the saddle": "Hf55 4.13 4.98 17.06; Hf84 1.96 6.80 15.43; O94 2.91 6.69 17.25; H95 3.15 7.47 18.14; O103 5.34 5.96 18.48; H104 6.11 6.49 18.13; Hf106 4.19 6.40 20.20; C107 2.07 8.76 19.52; N108 3.36 8.13 19.25; C109 4.42 9.14 19.08; H110 1.28 8.01 19.51; H111 1.83 9.48 18.74; H112 2.06 9.26 20.49; H113 4.13 9.85 18.30; H114 5.36 8.65 18.80; H115 4.58 9.70 20.01; C116 1.72 6.47 22.17; N117 3.14 6.22 21.99; C118 3.71 5.76 23.24; H119 1.24 6.76 21.24; H120 1.55 7.27 22.91; H121 1.20 5.57 22.55; H122 3.58 6.50 24.04; H123 3.23 4.83 23.58; H124 4.78 5.56 23.13; C125 7.28 6.14 20.84; N126 5.98 6.72 21.10; C127 6.06 7.78 22.09; H128 8.00 6.90 20.49; H129 7.21 5.38 20.07; H130 7.71 5.69 21.74; H131 5.07 8.21 22.28; H132 6.45 7.42 23.05; H133 6.72 8.59 21.75; C134 3.99 3.46 19.96; N135 3.34 4.58 19.28; C136 1.89 4.49 19.45; H137 3.69 3.40 21.01; H138 3.74 2.49 19.49; H139 5.07 3.56 19.90; H140 1.39 5.32 18.96; H141 1.61 4.46 20.51; H142 1.46 3.57 19.01", "the path's end": "Hf55 4.12 4.97 17.05; Hf84 1.94 6.80 15.46; O94 2.80 6.67 17.30; H95 3.68 9.38 18.00; O103 5.10 6.19 18.47; H104 5.90 6.67 18.12; Hf106 3.24 6.87 19.39; C107 2.86 10.06 19.70; N108 3.78 9.14 19.00; C109 5.17 9.44 19.40; H110 1.84 9.90 19.35; H111 3.15 11.10 19.54; H112 2.89 9.85 20.77; H113 5.42 10.49 19.20; H114 5.86 8.79 18.86; H115 5.28 9.24 20.46; C116 0.28 7.71 19.03; N117 1.28 7.18 19.94; C118 0.65 6.73 21.16; H119 0.73 8.11 18.12; H120 -0.31 8.51 19.51; H121 -0.44 6.92 18.72; H122 0.20 7.56 21.73; H123 -0.16 6.01 20.95; H124 1.37 6.23 21.82; C125 5.51 6.58 21.57; N126 4.16 7.02 21.25; C127 3.61 7.70 22.40; H128 6.14 7.43 21.89; H129 5.98 6.12 20.70; H130 5.51 5.86 22.40; H131 2.60 8.08 22.19; H132 3.54 7.05 23.28; H133 4.23 8.56 22.69; C134 4.00 3.86 20.06; N135 3.15 4.64 19.16; C136 1.77 4.16 19.27; H137 3.66 3.94 21.10; H138 3.98 2.79 19.78; H139 5.03 4.20 20.00; H140 1.12 4.63 18.53; H141 1.36 4.35 20.27; H142 1.70 3.06 19.16"}, "notes_on_the_results": {"doubts": ["By the path's start, Hf24–O51 formed too. The equation doesn't show that, and the energies include it.", "Another proposed path, which might be lower, came to nothing in DFT. It reacted in another way first.", "One of the potential's lowest adsorbed complexes reacted as DFT relaxed it, by this step or another, so there may be a way with no barrier, or a deeper well before the saddle."]}, "run_times": ["search for the step's paths with the learned potential PET-MAD and D3(BJ) (142 atoms): 4,878 s on 16 vCPUs (Intel Xeon).", "first guesses at the step's saddles with the learned potential PET-MAD and D3(BJ) (142 atoms): 591 s on 16 vCPUs (Intel Xeon).", "searches for saddles and their ends with a learned potential, and not DFT, 3 runs (142 atoms): 51 to 380 s each on one shared H100.", "turning groups about their bonds, with no energies: 4 s on 4 vCPUs (AMD EPYC).", "relaxations with a learned potential, and not DFT, 2 runs (132 to 142 atoms): 42 to 55 s each on one shared H100.", "checks of the proposed structures with the learned potential PET-MAD and D3(BJ), 2 runs (142 atoms): 124 to 623 s each on 8 vCPUs (AMD EPYC, Intel Xeon).", "r²SCAN+rVV10 relaxation in our DFT code, with the learned potential PET-MAD choosing the steps, 12 runs (105 to 142 atoms): 86 to 548 s each on 16 vCPUs (AMD EPYC, Intel Xeon).", "r²SCAN+rVV10 single point in our DFT code, with a search for lower electronic states, 20 runs (105 to 142 atoms): 141 to 269 s each on 16 vCPUs (AMD EPYC, Intel Xeon).", "r²SCAN+rVV10 relaxation of a molecule in our DFT code, with the learned potential PET-MAD choosing the steps (37 atoms): 97 s on 16 vCPUs (AMD EPYC).", "r²SCAN+rVV10 single point of a molecule in our DFT code, with a search for lower electronic states (37 atoms): 53 s on 16 vCPUs (AMD EPYC).", "r²SCAN+rVV10 search for saddles and their ends in our DFT code, with the learned potential PET-MAD choosing the steps, 3 runs (142 atoms): 792 to 6,653 s each on 16 vCPUs (AMD EPYC).", "search for the lowest product with the learned potential PET-MAD and D3(BJ) (142 atoms): 889 s on 16 vCPUs (AMD EPYC).", "relaxations with the learned potential PET-MAD and D3(BJ) (132 atoms): 268 s on 16 vCPUs (Intel Xeon).", "r²SCAN+rVV10 relaxation of a molecule in our DFT code, with the learned potential PET-MAD choosing the steps, 5 runs (10 atoms): 20 to 43 s each on 8 vCPUs (AMD EPYC, Intel Xeon).", "r²SCAN+rVV10 single point of a molecule in our DFT code, with a search for lower electronic states, 5 runs (10 atoms): 19 to 40 s each on 8 vCPUs (AMD EPYC, AMD EPYC 9755, Intel Xeon).", "rev-vdW-DF2 single point in our DFT code, with a search for lower electronic states, 2 runs (105 to 132 atoms): 90 to 94 s each on 16 vCPUs (AMD EPYC).", "RPBE single point in our DFT code, with a search for lower electronic states, 2 runs (105 to 132 atoms): 60 to 77 s each on 16 vCPUs (AMD EPYC).", "HSE06-D3(BJ) single point in our DFT code, with a search for lower electronic states, 2 runs (105 to 132 atoms): 25 to 27 s each on one H200.", "ωB97M-V single point in our DFT code, with a search for lower electronic states, 2 runs (105 to 132 atoms): 46 to 68 s each on one H200.", "rev-vdW-DF2 single point of a molecule in our DFT code, with a search for lower electronic states (37 atoms): 39 s on 16 vCPUs (AMD EPYC).", "RPBE single point of a molecule in our DFT code, with a search for lower electronic states (37 atoms): 22 s on 16 vCPUs (AMD EPYC).", "HSE06-D3(BJ) single point of a molecule in our DFT code, with a search for lower electronic states (37 atoms): 14 s on one H200.", "ωB97M-V single point of a molecule in our DFT code, with a search for lower electronic states (37 atoms): 29 s on one H200.", "rev-vdW-DF2 single point of a molecule in our DFT code, with a search for lower electronic states, 3 runs (10 atoms): 20 to 26 s each on 8 vCPUs (AMD EPYC, Intel Xeon).", "RPBE single point of a molecule in our DFT code, with a search for lower electronic states, 3 runs (10 atoms): 13 to 18 s each on 8 vCPUs (AMD EPYC, Intel Xeon).", "HSE06-D3(BJ) single point of a molecule in our DFT code, with a search for lower electronic states, 3 runs (10 atoms): 24 to 32 s each on 8 vCPUs (AMD EPYC, Intel Xeon).", "ωB97M-V single point of a molecule in our DFT code, with a search for lower electronic states, 3 runs (10 atoms): 51 to 82 s each on 8 vCPUs (AMD EPYC, Intel Xeon).", "rev-vdW-DF2 single points on 3 structures in our DFT code, with a search for lower electronic states (142 atoms): 301 s on 16 vCPUs (AMD EPYC).", "RPBE single points on 3 structures in our DFT code, with a search for lower electronic states (142 atoms): 630 s on 16 vCPUs (Intel Xeon).", "HSE06-D3(BJ) single points on 3 structures in our DFT code, with a search for lower electronic states (142 atoms): 76 s on one H200.", "ωB97M-V single points on 3 structures in our DFT code, with a search for lower electronic states (142 atoms): 167 s on one H200.", "r²SCAN+rVV10 force constants by finite differences in our DFT code, 15 runs (37 to 142 atoms): 412 to 2,873 s each on 16 vCPUs (AMD EPYC, Intel Xeon).", "r²SCAN+rVV10 force constants by finite differences in our DFT code, 3 runs (10 atoms): 171 to 294 s each on 8 vCPUs (AMD EPYC, Intel Xeon).", "rev-vdW-DF2 single points on 4 structures in our DFT code, with a search for lower electronic states, 2 runs (142 atoms): 361 to 538 s each on 16 vCPUs (AMD EPYC, Intel Xeon).", "RPBE single points on 4 structures in our DFT code, with a search for lower electronic states, 2 runs (142 atoms): 244 to 397 s each on 16 vCPUs (AMD EPYC, Intel Xeon).", "HSE06-D3(BJ) single points on 4 structures in our DFT code, with a search for lower electronic states (142 atoms): 74 s on one H200.", "ωB97M-V single points on 4 structures in our DFT code, with a search for lower electronic states (142 atoms): 196 s on one H200.", "search for paths from the adsorbed complex with the learned potential PET-MAD and D3(BJ) (142 atoms): 2,954 s on 8 vCPUs (AMD EPYC).", "r²SCAN+rVV10 search for a saddle in our DFT code, with the learned potential PET-MAD choosing the steps, 2 runs (142 atoms): 284 to 291 s each on 16 vCPUs (AMD EPYC, Intel Xeon).", "HSE06-D3(BJ) single points on 4 structures in our DFT code, with a search for lower electronic states (142 atoms): 103 s on one H100.", "ωB97M-V single points on 4 structures in our DFT code, with a search for lower electronic states (142 atoms): 210 s on one H100."]}